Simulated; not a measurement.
{"formula": "KYW2O8", "space_group": "C2/c", "property": "band gap", "method": {"name": "HSE06, without phonons or spin–orbit coupling, but for the values that name the coupling", "program": "dft"}, "notes": ["HSE06's band edges were sought on its k-mesh, at points where the ground state's bands lie at or near their edges, and where its own levels pointed to a narrower gap. So a place that symmetry doesn't fix is usually taken from those bands, and is only rough.", "The change that spin–orbit coupling makes to the gap is from HSE06 made self-consistent with it.", "Coordinates of k are in the reciprocal axes of the conventional cell."], "caution": "The crystal's structure or ground state is in some doubt; see the notes after the results.", "values": {"band_gap_eV": 5.18, "gap_type": "indirect, but nearly direct", "valence_top_at": "zone-boundary point k = (0, 1, 0)", "conduction_bottom_at": "near k = (0, 0.56, 0)", "least_direct_gap_eV": 5.19, "least_direct_gap_at": "near k = (0, 0.56, 0)", "band_gap_with_spin_orbit_eV": 5.15, "least_direct_gap_with_spin_orbit_eV": 5.17}, "measured": ["Measured: band gap 4.3 eV (single crystal)."], "structure": {"cell": {"a": 10.662, "b": 10.365, "c": 7.551, "beta": 130.82}, "sites": [["K", "4e", 0, 0.2009, 0.25], ["Y", "4e", 0, 0.7722, 0.25], ["W", "8f", 0.1966, 0.5007, 0.736], ["O", "8f", 0.0236, 0.3919, 0.9707], ["O", "8f", 0.126, 0.0812, 0.6881], ["O", "8f", 0.1912, 0.4245, 0.4435], ["O", "8f", 0.2253, 0.1573, 0.126]], "relaxed_in": "r²SCAN", "starting_structure": "a calculated one from the Materials Project"}, "ground_state": {"method": "r²SCAN", "program": "dft", "energy_above_hull_meV_per_atom": 0, "band_gap_eV": 4.11, "band_gap_with_spin_orbit_eV": 4.09, "magnetic_order": "none"}, "notes_on_the_results": {"notes": ["At their nearest, the two edges' k-points lie 0.27 Å⁻¹ apart.", "The remaining notes are on the crystal's structure and ground state.", "Learned potentials relaxed some other structures of this formula and put them higher, and DFT didn't calculate them, so one may still be lower."], "on_the_method": {"known_error": "In our tests on 35 oxides of early transition metals to which it gave over 4 eV, HSE06's gap was always wider than the measured one, mostly an edge of absorption, by 1.0 eV on average."}}, "run_times": {"this_property": ["HSE06 single point with band energies, 2 runs (24 atoms, 16 k-points): 24 s (bands at 3 k-points) and 27 s (bands at 1 k-point) on 16 vCPUs (AMD EPYC).", "HSE06+SOC single point with band energies (24 atoms, 16 k-points, bands at 1 k-point): 1.9 min on 32 vCPUs (AMD EPYC).", "Together these used 73 vCPU-minutes."]}}